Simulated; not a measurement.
{"material": "amorphous Fe₆₄B₂₃Y₁₃", "nominal_atomic_percent": {"B": 23.0, "Fe": 64.0, "Y": 13.0}, "how_its_cells_were_made": "The learned potential PET-OMat-S 1.0 cooled 4 melts of about 100 atoms (starting temperature 2800 to 3500 K) at 77 to 96 K/ps, with its pressure corrected to DFT's, to 45% of their starting temperature, and then to 300 K in a few ps. VASP, in r²SCAN at one k-point, with collinear spin from a ferromagnetic start, then relaxed each glass's atoms and volume at 0 K. So fast a quench leaves more disorder than a real glass has, and the composition may really crystallise or unmix.", "cell": "Number 3 of 4. One cell's values scatter about the glass's.", "atoms_in_the_cell": {"B": 23, "Fe": 64, "Y": 13}, "structure": {"method": "A learned potential's quench, relaxed in r²SCAN by VASP.", "cubic_cell_side_angstrom": 10.873, "positions_angstrom": {"B": [[1.41, 6.35, 5.86], [3.28, 5.08, 9.36], [9.67, 0.29, 6.84], [0.24, 1.84, 4.17], [9.9, 1.24, 8.39], [1.98, 4.42, 5.85], [8.52, 10.29, 1.69], [6.13, 4.46, 6.81], [2.35, 0.99, 9.03], [0.11, 1.73, 0.96], [2.75, 9.32, 4.85], [9.82, 3.15, 4.14], [0.96, 4.71, 0.91], [8.47, 3.5, 10.04], [0.12, 9.96, 7.1], [5.61, 2.8, 3.54], [3.42, 1.77, 1.5], [0.34, 5.93, 10.69], [10.15, 9.04, 4.25], [9.28, 5.38, 7.45], [9.05, 1.93, 7.01], [10.18, 9.0, 9.91], [8.82, 6.89, 2.36]], "Fe": [[7.8, 1.99, 8.7], [9.85, 3.36, 8.4], [3.07, 7.66, 6.18], [10.41, 0.37, 2.78], [10.02, 6.58, 5.9], [3.05, 3.02, 8.87], [6.07, 4.12, 2.05], [5.16, 4.83, 8.69], [2.87, 5.41, 7.38], [2.11, 0.49, 4.61], [4.4, 4.06, 0.1], [1.85, 0.44, 0.35], [7.17, 2.79, 6.41], [9.04, 1.47, 5.03], [1.13, 9.54, 3.23], [3.13, 10.05, 9.75], [1.24, 4.55, 9.42], [6.56, 10.63, 2.39], [9.14, 5.13, 3.69], [5.43, 1.85, 1.63], [7.37, 8.39, 2.06], [9.78, 8.74, 2.25], [4.0, 1.55, 10.41], [9.3, 3.84, 6.03], [5.56, 4.77, 4.51], [10.42, 10.43, 0.48], [0.04, 7.04, 3.54], [8.37, 10.23, 3.87], [2.02, 3.1, 4.22], [4.23, 10.68, 5.53], [4.02, 1.45, 3.53], [4.01, 0.54, 7.92], [7.51, 3.4, 4.2], [2.46, 7.59, 3.73], [3.28, 5.55, 4.73], [9.27, 1.36, 10.33], [10.27, 5.63, 1.66], [0.72, 10.41, 9.11], [8.54, 7.67, 4.32], [10.31, 3.61, 0.11], [1.83, 5.37, 2.67], [7.56, 4.49, 8.3], [0.67, 1.98, 9.7], [0.44, 4.89, 7.19], [9.18, 10.17, 8.65], [0.4, 4.77, 4.64], [7.65, 5.64, 5.83], [9.71, 7.39, 0.13], [10.77, 10.75, 5.16], [5.46, 2.41, 8.52], [9.32, 9.07, 6.24], [7.05, 6.07, 3.25], [1.71, 1.43, 2.5], [2.0, 3.04, 0.64], [6.5, 2.97, 10.56], [9.62, 5.4, 9.52], [0.22, 3.35, 2.45], [2.61, 5.65, 0.24], [0.85, 8.5, 5.56], [3.77, 3.72, 2.71], [2.27, 9.93, 6.96], [8.32, 9.23, 10.79], [5.02, 6.08, 6.57], [6.35, 1.05, 4.37]], "Y": [[4.22, 2.82, 6.0], [1.45, 8.19, 0.74], [6.91, 10.8, 6.89], [4.57, 6.59, 2.01], [0.99, 2.0, 6.8], [4.3, 7.64, 8.92], [8.35, 2.21, 1.94], [5.74, 8.29, 4.74], [7.4, 5.75, 0.27], [3.83, 10.05, 2.13], [0.73, 7.52, 8.31], [7.93, 7.51, 8.2], [6.26, 10.82, 10.32]]}}, "density": {"method": "The volume that VASP's r²SCAN gave after the learned potential's quench.", "known_error": "Against 31 measured amorphous metals it was 3% high on average, and its root-mean-square error in a change was 9%.", "g_per_cm3": 6.43}}